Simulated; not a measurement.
{"title": "HCl splitting its H–Cl bond, from starts over GaCl and N, on bare GaN(10-10) (after 1 HCl)", "sort": "a cation's further halogenation", "process": "chemical etching, by neutral molecules or atoms in a vacuum, with no ions, light or solvent", "equation": "*GaCl + HCl(g) → *GaCl–Cl + H (on 1 N)", "notation": "A star marks an atom that is bound to the rest of the solid, a dot a dangling bond, and (g) one molecule or atom in the gas. A cation is written with every halogen that touches it, shared ones included, and without its other anions, so that isn't its valence.", "surface": "bare GaN(10-10). The surface had already been through *Ga + *N + HCl(g) → *Ga–Cl + *N–H. Each earlier step gave the lowest such product that a search found, whatever its barrier.", "molecules": ["HCl, hydrogen chloride"], "series": [{"series": "A molecule parts over two of the surface's atoms (the etchant: HCl; the proton's relay: none; the earlier steps: 1 × HCl on one cation; the atoms to which its halves are drawn: a cation and N)", "what_changes": "the surface and its site", "here": "bare GaN(10-10); Ga and N"}, {"series": "A molecule parts over two of the surface's atoms (the etchant: HCl; the proton's relay: none; the surface: bare GaN(10-10); the atoms to which its halves are drawn: Ga and N; the earlier steps' gas: HCl)", "what_changes": "the number of earlier steps on that atom", "here": "1"}, {"series": "A molecule parts over two of the surface's atoms (the etchant: HX; the proton's relay: none; the surface: bare GaN(10-10); the earlier steps: 1 × HX on one Ga; the atoms to which its halves are drawn: Ga and N)", "what_changes": "the halogen X", "here": "Cl"}], "method": {"slab": "The slab was cut from the bulk crystal, with 4 bilayers and a bare, relaxed back. The lowest 2 are held. For this record DFT relaxed all but the 48 held atoms of the slab's 98 (Ga₄₈N₄₈HCl), in a periodic cell of 10.85 by 10.35 Å at 118° (0.99 nm²) that is 25 Å high. The cell's sides and the held atoms' places were set beforehand, with our DFT code, another plane-wave PAW code.", "dft": "Plane-wave PAW DFT in VASP 6.6.1, with a cutoff of 500 eV, the Γ point alone, Gaussian smearing of 0.01 eV and a dipole correction. Each gas is one molecule in a box, at the same cutoff. The PAW datasets are VASP's Cl_h, Ga_d, H_GW and N_GW_new, whose projectors are applied in real space on slabs. Structures were converged on r²SCAN+rVV10's own forces, to 0.03 eV/Å unless a doubt says otherwise, by our optimiser, in which a learned potential only chooses the next point. Each energy is then a single point from a fresh start, with its total moment held at a whole number. Where a closed shell on a slab had orbitals that polarise easily, or a narrow gap, a start with opposed moments was tried too, and a triplet if that won, if the gap was narrow or, in r²SCAN+rVV10, if one atom had filled and empty levels close together. A molecule with a small gap was tried at other total moments. Other methods began from r²SCAN+rVV10's moments, and on a slab kept an open shell's total. The lowest state is given, and that search can miss a lower one. The values in HSE06-D3(BJ), rev-vdW-DF2 and RPBE are such single points on r²SCAN+rVV10's structures, and not those methods' own minima or saddles. RPBE has no dispersion term, so can put a state that dispersion binds, as it does a large adsorbed molecule, far too high. Short launches in RPBE start each run, seed its spins, and print the charges of r²SCAN+rVV10's orbitals, which they then hold still. Their energies and forces, of which VASP can warn, aren't used. HSE06's exact exchange is on VASP's coarser grid (PRECFOCK = Fast), which by an estimate puts about 1% of such cases off by 0.02 to 0.05 eV, or over 10% of a small value.", "search": "Paths were searched with the potential PET-MAD (PET-MAD-S 1.6, learned from r²SCAN without spin), with D3(BJ) added. From 5 choices of reacting atoms it relaxed 240 poses with the bonds half made, tried to climb from 5 of them to saddles, and drove the bonds from 78 other starts, and found 0 paths. The choices were of these sorts: over two bonded atoms; over two atoms that aren't bonded. One of the lowest paths was then tried in DFT. A path, or another reaction altogether, may exist. Beside those counts, a second search from 25 new starts, with another learned potential, offered DFT one further path.", "zero_point_terms": "They are harmonic, from the vibrations of 12 atoms at and around the reacting bonds, with all the others held. DFT's are from central differences of 0.03 Å, which soften the turning of an X–H, so that a free H₂'s or HF's reads up to about 200i cm⁻¹. "}, "known_errors": ["This sort of step hasn't been checked against measurements. Where 17 saddles from the same search were set against experiments, mostly for small molecules on silicon and metals, r²SCAN+rVV10's energy from the gas was off by 0.38 eV on average (70% of their mean size), and too low in 16. These checks, and any counts of repeated searches, are from calculations in our DFT code, another code. The quickest 26 of 28 steps that were searched afresh in both codes had the same sort of outcome, though in one a search found only a part of the path. Their r²SCAN+rVV10 barriers and other energies differed by a mean 0.018 eV (under 2%), and by at most 0.05 eV but for two reaction energies (0.13 and 0.28 eV), whose searches probably found different products. The other 2 weren't compared.", "In a random 44 steps with a whole barrier, a harder search from another seed moved that by a mean 0.04 eV (3%), and lowered no highest saddle by over 0.05 eV, but in two it found only a barrier 0.3 or 0.5 eV (5 or 48%) higher. Of eight with a partial or stray path, it lowered one by 1.05 eV (75% of those barriers' mean). Of 11 with no barrier, it gave a saddle in one. ", "Energies are electronic ones, extrapolated to no smearing, with no zero-point, thermal or entropy terms and no spin–orbit coupling. They hold for this slab and coverage, and the slab's size wasn't varied for this case.", "A surface that earlier steps prepared may not be in its lowest form. "], "doubts": ["Some of these results are doubtful; see the notes after them."], "reacting_bonds": {"mechanism_searched": "The molecule's Cl goes to Ga. Its H is drawn towards N, but may end elsewhere.", "where_the_product's_search_began": "over two atoms that aren't bonded", "bonds_to_form": ["Ga85–Cl99"], "bonds_to_break": ["Cl99–H100"], "pairs_that_the_search_drew_together": ["N92–H100"]}, "outcome": "No path for this step was found, so the barrier is unknown. The search ended thus: “A fragment took another site first.” The product is the lowest that a separate search with the potential found, relaxed by DFT.", "values": [{"quantity": "barrier", "definition": "No path was found.", "eV": null}, {"quantity": "adsorption energy", "definition": "The energy of the adsorbed complex less that of the reactants apart. It's negative where the gas binds, before it reacts. Only places near the reacting sites were searched.", "eV": {"r²SCAN+rVV10": -0.82, "HSE06-D3(BJ)": -0.79, "rev-vdW-DF2": -0.72, "RPBE": -0.21}, "agreement": "The slab's 3 methods with dispersion agree on the sign, and span 0.10 eV, or 12% of r²SCAN+rVV10's value. RPBE, without dispersion, has the same sign as r²SCAN+rVV10.", "zero_point_term_to_add_eV": {"r²SCAN+rVV10": 0.03}}, {"quantity": "reaction energy, with further reactions", "definition": "The energy of the surface after the step less that of the reactants apart. It's negative where the step releases energy. It isn't that of the equation as written, since other bonds have changed too (in the surface after the step, Ga85–Cl97 parted).", "eV": {"r²SCAN+rVV10": -2.63, "HSE06-D3(BJ)": -2.66, "rev-vdW-DF2": -2.38, "RPBE": -1.91}, "agreement": "The slab's 3 methods with dispersion agree on the sign, and span 0.28 eV, or 11% of r²SCAN+rVV10's value. RPBE, without dispersion, has the same sign as r²SCAN+rVV10.", "zero_point_term_to_add_eV": {"r²SCAN+rVV10": 0.16}}], "states": {"about": "All of these are r²SCAN+rVV10's, unless a key names another method. An atom's number is its place in the cell, and a bonded neighbour is any atom within about 1.3 times the sum of the covalent radii, which at a saddle can be a mere contact. Energies count from the surface before the step, with any arriving gas far away. Stiff vibrations are the harmonic ones above 1300 cm⁻¹, of the atoms around the reacting bonds alone. A slab's gap and edges are those of the whole thin slab at its k-points, surface states and underside included, so they aren't the material's own. Where a molecule has no bound empty level, its LUMO is a state of its box. The dipole is the whole cell's, and is positive where its positive end is on top. Bader's charges are from VASP's smooth valence density, in basins that critic2 found, and in tests lay up to 0.23 e from those of our DFT code (about 6% of Si's, and 10% of H's). ", "in_order": [{"state": "the surface before the step", "is": "a minimum", "stiff_vibrations_per_cm": [3429], "bonded_neighbours_Å": {"Ga85": "N79 1.94, N81 1.94, N91 1.95, Cl97 2.17", "N92": "Ga86 1.80, Ga73 1.88, Ga75 1.88"}, "bader_charges_e": {"Ga85": 1.64, "N92": -1.52}, "gap_eV": {"r²SCAN+rVV10": 1.99, "HSE06-D3(BJ)": 2.89}, "band_edges_from_the_vacuum_eV": {"r²SCAN+rVV10": {"highest_filled": -6.34, "lowest_empty": -4.35}, "HSE06-D3(BJ)": {"highest_filled": -6.82, "lowest_empty": -3.93}}, "dipole_e_Å": -0.26}, {"state": "the arriving gas", "is": "a molecule of HCl", "lengths_Å": {"Cl99–H100": 1.28}, "stiff_vibrations_per_cm": [2979], "bonded_neighbours_Å": {"Cl99": "H100 1.28", "H100": "Cl99 1.28"}, "bader_charges_e": {"Cl99": -0.3, "H100": 0.3}, "homo_lumo_gap_eV": {"r²SCAN+rVV10": 7.79, "HSE06-D3(BJ)": 8.3}}, {"state": "the adsorbed complex", "is": "a minimum off the path, the lowest that was found with the gas whole, which may lie at another site", "energy_eV": -0.82, "lengths_Å": {"Cl99–H100": 1.39, "Cl99–Ga87": 2.45, "H100–Cl97": 1.82}, "stiff_vibrations_per_cm": [1688, 3440], "bonded_neighbours_Å": {"Ga87": "N93 1.84, N81 1.93, N83 1.93, Cl99 2.45", "Cl97": "Ga85 2.26", "Cl99": "H100 1.39, Ga87 2.45", "H100": "Cl99 1.39"}, "bader_charges_e": {"Ga87": 1.58, "Cl97": -0.58, "Cl99": -0.43, "H100": 0.41, "sum over the atoms from the gas": -0.02}, "gap_eV": {"r²SCAN+rVV10": 2.01, "HSE06-D3(BJ)": 2.91}, "dipole_e_Å": -0.01, "other_bonds_since_the_reactants": "Ga87–Cl99 formed"}, {"state": "the surface after the step", "is": "a minimum", "energy_eV": -2.63, "lengths_Å": {"Ga85–Cl99": 2.19, "Cl99–H100": 2.56, "N92–H100": 1.02}, "stiff_vibrations_per_cm": [3385, 3430], "bonded_neighbours_Å": {"Ga85": "N81 1.92, N79 1.95, N91 1.95, Cl99 2.19", "N92": "H100 1.02, Ga86 1.87, Ga73 1.98, Ga75 1.98", "Cl99": "Ga85 2.19", "H100": "N92 1.02"}, "bader_charges_e": {"Ga85": 1.63, "N92": -1.52, "Cl99": -0.63, "H100": 0.49, "sum over the atoms from the gas": -0.14}, "gap_eV": {"r²SCAN+rVV10": 1.67, "HSE06-D3(BJ)": 2.56}, "band_edges_from_the_vacuum_eV": {"r²SCAN+rVV10": {"highest_filled": -6.34, "lowest_empty": -4.66}, "HSE06-D3(BJ)": {"highest_filled": -6.84, "lowest_empty": -4.28}}, "dipole_e_Å": -0.44, "other_bonds_since_the_reactants": "Ga87–Cl97 formed, and Ga85–Cl97 parted"}]}, "structures": {"about": "Positions in Å of the reacting groups and the atoms that hold them, with the vacuum along +z. The minima and saddles are r²SCAN+rVV10's. The slab is periodic in its plane, so two bonded atoms may be printed a cell apart.", "the surface before the step": "Ga73 -2.48 4.55 14.34; Ga75 0.32 6.07 14.34; N79 -3.39 6.27 14.25; N81 -0.62 7.77 14.25; Ga85 -2.30 7.56 15.19; Ga86 0.08 3.18 14.85; N91 -3.24 9.28 15.10; N92 -0.77 4.74 15.10; Cl97 -2.10 7.17 17.32", "the surface after the step": "Ga73 -2.55 4.54 14.27; Ga75 0.36 6.15 14.30; N79 -3.39 6.27 14.21; N81 -0.61 7.80 14.29; Ga85 -2.31 7.57 15.17; Ga86 0.11 3.12 14.83; N91 -3.23 9.28 15.11; N92 -0.77 4.74 15.11; Cl97 1.09 8.69 17.28; Cl99 -2.28 6.84 17.23; H100 -0.93 4.99 16.10"}, "notes_on_the_results": {"doubts": ["By the surface after the step, Ga85–Cl97 parted too. The search didn't ask for that, and the energies include it.", "One of the potential's lowest adsorbed complexes reacted as DFT relaxed it, by this step or another, so there may be a way with no barrier."]}, "run_times": ["search for the lowest product with the learned potential PET-MAD and D3(BJ), 2 runs (98 to 100 atoms): 235 to 302 s each on 16 vCPUs (AMD EPYC).", "r²SCAN+rVV10 relaxation in VASP, with the learned potential PET-MAD choosing the steps, 3 runs (96 to 98 atoms): 570 to 1,059 s each on 16 vCPUs (AMD EPYC, Intel Xeon).", "r²SCAN+rVV10 single point in VASP, after a rough start in RPBE, 7 runs (96 to 100 atoms): 285 to 357 s each on 32 vCPUs (AMD EPYC, Intel Xeon).", "r²SCAN+rVV10 relaxation of a molecule in VASP, with the learned potential PET-MAD choosing the steps (2 atoms): 57 s on 8 vCPUs (AMD EPYC).", "r²SCAN+rVV10 single point of a molecule in VASP, after a rough start in RPBE (2 atoms): 91 s on 8 vCPUs (AMD EPYC).", "relaxations with the learned potential PET-MAD and D3(BJ) (98 atoms): 159 s on 8 vCPUs (AMD EPYC).", "search for the step's paths with the learned potential PET-MAD and D3(BJ), 2 runs (100 atoms): 5,040 to 6,785 s each on 16 vCPUs (AMD EPYC).", "starts for a second search with the learned potential PET-MAD and D3(BJ), 2 runs (100 atoms): 217 to 218 s each on 8 vCPUs (AMD EPYC).", "searches for saddles and their ends with a learned potential, and not DFT, 2 runs (100 atoms): 98 to 123 s each on one shared H100.", "r²SCAN+rVV10 relaxation in VASP, with the learned potential PET-MAD choosing the steps, 4 runs (98 to 100 atoms): 467 to 1,203 s each on 32 vCPUs (AMD EPYC, Intel Xeon).", "rev-vdW-DF2 single point of a molecule in VASP, after a rough start in RPBE (2 atoms): 48 s on 8 vCPUs (AMD EPYC).", "RPBE single point of a molecule in VASP, after a rough start in RPBE (2 atoms): 26 s on 8 vCPUs (AMD EPYC).", "HSE06-D3(BJ) single point of a molecule in VASP, after a rough start in RPBE (2 atoms): 37 s on 8 vCPUs (AMD EPYC).", "rev-vdW-DF2 single point in VASP, after a rough start in RPBE, 3 runs (98 to 100 atoms): 282 to 658 s each on 16 vCPUs (AMD EPYC, Intel Xeon).", "RPBE single point in VASP, after a rough start in RPBE, 3 runs (98 to 100 atoms): 223 to 554 s each on 16 vCPUs (AMD EPYC, Intel Xeon).", "HSE06-D3(BJ) single point in VASP, after a rough start in RPBE, 3 runs (98 to 100 atoms): 539 to 707 s each on 32 vCPUs (AMD EPYC).", "r²SCAN+rVV10 force constants by finite differences in VASP, 3 runs (98 to 100 atoms): 4,197 to 6,802 s each on 32 vCPUs (AMD EPYC, Intel Xeon).", "r²SCAN+rVV10 force constants by finite differences in VASP (2 atoms): 359 s on 8 vCPUs (AMD EPYC).", "single points on a second search's paths with the learned potential PET-MAD and D3(BJ) (100 atoms): 65 s on 4 vCPUs (AMD EPYC).", "r²SCAN+rVV10 search for saddles and their ends in VASP, with the learned potential PET-MAD choosing the steps (100 atoms): 7,594 s on 32 vCPUs (Intel Xeon)."]}